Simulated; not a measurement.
{"formula": "Mg2TiO4", "space_group": "Fd-3m", "property": "effective masses", "method": {"name": "r²SCAN without spin–orbit coupling or phonons, as the bare bands' conductivity masses, averaged over each edge's carriers at 300 K", "program": "The DFT code and BoltzTraP2 26.3.1"}, "notes": ["The distance to the next band is the least at one k-point, among the states within 0.1 eV of the edge.", "The remaining notes are on the crystal's structure and ground state.", "In a wide-gap oxide of Ti, V, Nb, Ta, Mo or W, the gap in r²SCAN is typically 0 to 15% below the measured edge of absorption, by our tests."], "caution": "Some of these results are doubtful; see the notes after them.", "structure": {"origin_choice": 2, "cell": {"a": 8.378}, "sites": [["Mg", "16c", 0, 0, 0], ["Ti", "8b", 0.375, 0.375, 0.375], ["O", "32e", 0.2482, 0.2482, 0.2482]], "relaxed_in": "r²SCAN", "starting_structure": "a calculated one from the Open Quantum Materials Database"}, "values": {"electron_mass_mₑ": 9.4, "electron_density_of_states_mass_mₑ": 17, "effective_density_of_conduction_states_at_300_K_per_cm3": 1.8e+21, "conduction_bottom_at": "Γ", "distance_to_the_next_conduction_band_eV": 0.0, "hole_mass_mₑ": 2.9, "hole_density_of_states_mass_mₑ": 13, "effective_density_of_valence_states_at_300_K_per_cm3": 1.2e+21, "valence_top_at": "X", "distance_to_the_next_valence_band_eV": 0.0}, "ground_state": {"method": "r²SCAN", "program": "dft", "energy_above_hull_meV_per_atom": 0, "magnetic_order": "none"}, "notes_on_the_results": {"notes": ["Two bands meet at the conduction bottom.", "The valence band comes within 0.02 eV of its top at Γ too.", "Two bands meet at the valence top."], "on_the_method": {"known_error": "We have no test on bands as narrow as its electrons', whose masses depend strongly on the functional, and whose real carriers often hop as small polarons, while in our tests the holes' masses of nine semiconductors were 13% off HSE06's."}}, "run_times": {"this_property": ["r²SCAN single point with band energies, 4 runs (14 atoms, 4×4×4 k-mesh): from 5 s (bands at 11 k-points) to 13 s (bands at 108 k-points) on 4 vCPUs (AMD EPYC), summing to 29 s.", "r²SCAN single point with band energies, 3 runs (14 atoms, 4×4×4 k-mesh): from 8 s (bands at 320 k-points) to 10 s (bands at 253 k-points) on 16 vCPUs (AMD EPYC), summing to 27 s.", "BoltzTraP2, band interpolation and Boltzmann transport (14 atoms, 10 bands, 368 irreducible k-points): 17 s on 4 vCPUs (AMD EPYC).", "Together these used 10 vCPU-minutes."]}}